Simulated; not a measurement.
{"formula": "NaCuZnF6", "space_group": "P-31c", "property": "relaxed structure and formation energy", "method": {"name": "r²SCAN", "program": "dft", "known_error": "On oxides and halides in our tests, it missed measured formation enthalpies by 0.07 eV per atom and volumes by 1% on average. Its competing phases and elements may have used any of our builds. Put on one zero, their energies agreed within 0.13 meV per atom in nine of ten, but about one magnetic run in fifty ended in another state."}, "notes": ["A learned potential took the relaxation's first steps, and DFT finished it. No distortion of lower symmetry was looked for, except any that an order of spins or orbitals brings, so the crystal may be unstable against one.", "The hull is built from a list of measured and predicted phases of these elements, in the same method. Most of those were relaxed by a learned potential and then loosely by DFT, which in a few left the potential's cell as it was.", "In our tests the cohesive energies of 22 transition metals missed by 0.4 eV per atom on average, and a compound carries its elements' errors in proportion.", "The formation energy is relative to bcc Na, fcc Cu, hcp Zn and F₂ molecules.", "Our list of phases has no other structure of this formula, so none was compared.", "r²SCAN can choose the wrong magnetic order, or give one to a crystal that really has none."], "caution": "Some of these results are doubtful; see the notes after them.", "structure": {"cell": {"a": 5.174, "c": 9.628}, "sites": [["Na", "2b", 0, 0, 0], ["Cu", "2c", "1/3", "2/3", 0.25], ["Zn", "2d", "2/3", "1/3", 0.25], ["F", "12i", 0.0198, 0.3719, 0.1411]], "relaxed_in": "r²SCAN", "before_relaxation": {"source": "a calculated one from the Alexandria database", "space_group": "P-31c", "cell": {"a": 5.284, "c": 9.782}, "sites": [["Na", "2b", 0, 0, 0], ["Cu", "2c", "1/3", "2/3", 0.25], ["Zn", "2d", "2/3", "1/3", 0.25], ["F", "12i", 0.0186, 0.3727, 0.141]]}}, "values": {"formation_energy_eV_per_atom": -2.309, "energy_above_hull_meV_per_atom": 0, "cohesive_energy_eV_per_atom": 3.61, "band_gap_eV": 1.85, "gap_is_direct": false, "least_direct_gap_eV": 1.93, "density_g_per_cm3": 3.96, "volume_Å3_per_atom": 12.4, "magnetic_order": "ferromagnetic", "kind_of_order_is_decided_in_this_method": false, "net_moment_μB_per_formula_unit": 2.0, "dimensions_of_bonding": 3, "is_polar": false, "nearest_neighbours_Å": {"Cu–F": 1.89, "Zn–F": 2.03, "Na–F": 2.32}, "neighbours": {"Na": "6 F at 2.32 Å [NaF₆ octahedron]", "Cu": "6 F at 1.89 Å [CuF₆ octahedron, angles 84 to 92°]", "Zn": "6 F at 2.03 Å [ZnF₆ octahedron, angles 77 to 96°]", "F": "1 Cu at 1.89 Å, 1 Zn at 2.03 Å (Cu–F–Zn 99°) and 1 Na at 2.32 Å"}, "shortest_distances_of_other_pairs_Å": {"Cu–Zn": 2.99, "Na–Cu": 3.84, "Na–Zn": 3.84}, "lowest_mixture_of_other_formulas": [{"formula": "NaCuF4", "space_group": "Cmc2_1", "share_of_atoms": 0.667, "formation_energy_eV_per_atom": -2.153, "structure_is_from": "our own calculations"}, {"formula": "ZnF2", "space_group": "P4_2/mnm", "share_of_atoms": 0.333, "formation_energy_eV_per_atom": -2.591, "structure_is_from": "the Materials Project"}], "energy_above_that_mixture_meV_per_atom": -10}, "notes_on_the_results": {"notes": ["The lowest orders that were compared lie within 1 meV per magnetic atom of each other, so in this method the crystal would order only below about 10 K, if at all, unless other pairs of spins couple more strongly.", "Through its 6 F, Na shares corners with 6 Cu and 6 Zn. Through its 6 F, Cu shares edges with 3 Zn, and corners with 6 Na. Through its 6 F, Zn shares edges with 3 Cu, and corners with 6 Na.", "The magnetic order is undecided, since the lowest states are too close to rank with confidence.", "The band gap runs from the top of the valence bands at a point near k = (0.66, −0.32, 0.15) in the majority spin to the bottom of the conduction bands at a point near k = (0.37, 0.21, 0.27) in the other. The least direct gap within one spin lies at a point near k = (0.66, −0.32, 0.28). Here k is in the reciprocal axes of the conventional cell.", "Without a U, the gap in r²SCAN of a compound with moments on an open d shell can be several times too narrow."]}, "run_times": {"relaxation_and_ground_state": ["The learned potential PET-MAD, first guess at the structure, which DFT may not use (18 atoms): 9 s on 4 vCPUs (AMD EPYC).", "r²SCAN single point, 5 runs: from 6 s (18 atoms, 32 k-points, light settings) to 14 s (36 atoms, 16 k-points, spin-polarised, light settings) on 4 vCPUs (Intel Xeon), summing to 49 s.", "r²SCAN single point, 5 runs (spin-polarised): from 6 s to 13 s (both of those: 36 atoms, 16 k-points, light settings) on 16 vCPUs, summing to 45 s.", "r²SCAN relaxation (18 atoms, 48 k-points, spin-polarised, 6 steps): 9 s on 16 vCPUs (Intel Xeon).", "r²SCAN single point with band energies, 3 runs (18 atoms, 196 k-points, spin-polarised): from 7 s (bands at 21 k-points) to 11 s (bands at 53 k-points) on 16 vCPUs (AMD EPYC), summing to 27 s.", "Together these used 25 vCPU-minutes."]}}